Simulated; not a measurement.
{"formula": "Mg2SiO4", "space_group": "Imma", "property": "point defect", "of": {"defect": "Co on Mg's site", "site": ["Mg", "8g", 0.25, 0.6275, 0.25]}, "method": {"name": "r²SCAN supercell at one k-point, searched from several starting structures in PBEsol, corrected for its size, and set against HSE06's band edges", "program": "VASP 6.6.1, with our DFT code for the band edges and the permittivity, and pydefect 0.10.1 for the correction", "known_error": "Twenty-nine levels of Ti to Cu, nearly all in tetrahedral semiconductors, were 0.2 eV from measured ones on average, but both in gaps of over 3.5 eV were 0.8 too high; formation energies were 0.5 eV off for Schottky and Frenkel pairs, nearly all in halides, and a like calculation of neutral oxygen vacancies was 0.8 eV off."}, "notes": ["Only the nearest neighbours are listed, so longer bonds may be left out.", "The remaining notes are on the crystal's structure and ground state.", "The measured crystal that matches it was made under high pressure, and may be only metastable at normal pressure.", "A real form can lie above another if it is made at high pressure or temperature. DFT can also misrank two forms, as r²SCAN puts rutile above anatase, and hcp Co above bcc.", "The gap in r²SCAN is typically 20 to 30% too narrow, by our tests."], "caution": "Some of these results are doubtful; see the notes after them.", "structure": {"cell": {"a": 5.7, "b": 11.439, "c": 8.248}, "sites": [["Mg", "4a", 0, 0, 0], ["Mg", "4e", 0, 0.25, 0.0289], ["Mg", "8g", 0.25, 0.6275, 0.25], ["Si", "8h", 0, 0.1198, 0.3831], ["O", "4e", 0, 0.25, 0.2828], ["O", "4e", 0, 0.25, 0.7826], ["O", "8h", 0, 0.0098, 0.2553], ["O", "16j", 0.239, 0.1227, 0.4926]], "relaxed_in": "r²SCAN", "starting_structure": "a measured one from the Crystallography Open Database"}, "values": {"stable_charges": null, "transition_levels": null, "formation_energy_with_fermi_level_at_valence_band_top_eV": null, "formation_energy_with_fermi_level_in_mid_gap_eV": null}, "ground_state": {"method": "r²SCAN", "program": "our DFT code", "energy_above_hull_meV_per_atom": 38, "magnetic_order": "none"}, "notes_on_the_results": {"notes": ["Charges from +3 to −1 were calculated, in a supercell of 112 atoms whose images lie 10.0 Å apart. There, at one mean-value k-point, away from Γ, VASP relaxed 25 defect structures with PBEsol, and then, with r²SCAN, the best at each charge that the defect held. A relaxation stops, often at its first step in the second functional, once it is predicted to gain under 4 meV more in the first or 8 meV in the second, and that gain is counted. One that runs out of steps may have up to 50 meV left. The size correction (after Kumagai and Oba) uses a static permittivity of 7.4 to 7.9 by axis. Of three sites it is on the one that is lowest at a charge of +1, by 0.17 and 0.29 eV in PBEsol. Its other charges were started only there, and on another site its levels may differ.", "The band edges are HSE06's, by our DFT code, 6.6 eV apart. Aligned by the mean electrostatic potential, HSE06's valence-band top lies 0.90 eV below r²SCAN's, and its conduction-band bottom 0.18 eV above r²SCAN's, whose gap is 5.56 eV with the supercell's settings. Unless it is said below, a deep level stays put while those edges move, so its depth changes by that edge's shift.", "The defect's levels aren't settled, since at a charge of +2 a run didn't finish or didn't settle.", "The study goes on without counting those runs of the defect, so none of the numbers below is settled. That leaves no calculated state at a charge of +2, though one there may be stable. It may lie far lower, so any formation energy below may be far too high, and any charge beyond those that were calculated is a guess. As the Fermi level rises through the gap, the defect's charge goes from +1 to 0, then −1. (+1/0) lies 2.19 eV above the valence-band top and 4.44 eV below the conduction-band bottom. (0/−1) lies 5.24 eV above the valence-band top and 1.39 eV below the conduction-band bottom.", "At a charge of +1, it has 6 O at 1.93 to 2.02 Å, where Mg had 6 O at 2.02 to 2.12 Å. At a charge of 0, with three unpaired electrons and 90% of the atoms' spin on one Co, it has 6 O at 2.04 to 2.15 Å, where Mg had 6 O at 2.02 to 2.12 Å. At a charge of −1, with two unpaired electrons and 95% of the atoms' spin on one Co, it has 6 O at 2.15 to 2.23 Å, where Mg had 6 O at 2.02 to 2.12 Å.", "Formation energy, not settled: 0.32 eV with the Fermi level in mid-gap (−1.87 eV at the valence-band top and −1.07 eV at the conduction-band bottom), under the conditions of growth that favour the defect most, with chemical potentials, counted from the elements at 0 K, of 0.00 eV for Co and −3.63 eV for Mg, in equilibrium with elemental Co, solid MgSiO₃ from the Materials Project and solid Co₃O₄ from the Materials Project. Where the energy is below zero, the defect would form until it had moved the Fermi level. These energies put the crystal 11 meV per atom above its competing phases of other formulas, which is within the functional's error, so it is taken as level with them, which narrows the chemical potentials' range or fixes them.", "At a charge of −1 the defect can capture a hole from the valence-band top, which frees 5.24 eV. Its luminescence isn't settled, since its levels aren't, so these numbers are only for information. The atoms then move, by 1.3 amu^½ Å in mass-weighted distance, and give 1.14 eV to phonons, so the emission peaks at 4.11 eV. Of that relaxation, 0.42 eV is the correction for the cell's size, mostly for the ions' polarisation beyond it. The motion and its forces are only those within the cell. By the forces that set off that motion, the phonons' mean energy is 81 meV, and so the Huang–Rhys factor is 14. That makes the band 0.72 eV wide at half its height in the cold, and 0.75 eV at 300 K. The two states' parabolas cross 3.7 eV up, which is the classical barrier to capture without light. Any error in HSE06's gap passes into these energies.", "At a charge of +3 and +2 at least one starting structure didn't settle, or rearranged the whole cell, and is left out. Where Co has a partly filled d or f shell, its levels are less sure, since r²SCAN misplaces such a shell.", "These further numbers aren't settled. A state at a charge of +2 isn't counted, since the run of another spin didn't settle. If it is counted, then by r²SCAN's own states, at +3, +2, +1, 0 and −1, (+2/+1) lies 0.44 eV above the valence-band top.", "The remaining notes are on the crystal's structure and ground state.", "The crystal lies 38 meV per atom above another structure of this formula, a measured one (COD 9014297) in space group Pnma."]}, "run_times": {"this_property": ["Our DFT code, r²SCAN single point (28 atoms, 32 k-points): 9 s on 4 vCPUs (Intel Xeon 6975P-C).", "Our DFT code, HSE06 single point (28 atoms, 32 k-points): 71 s on 16 vCPUs (AMD EPYC).", "Our DFT code, r²SCAN single point with band energies (28 atoms, 75 k-points, bands at 4 k-points): 12 s on 4 vCPUs (Intel Xeon 6975P-C).", "Our DFT code, r²SCAN DFPT Γ-point phonons, permittivity and Born charges with their ground state (28 atoms, 32 k-points, further k-points of its own for the field's response): 82 s on 4 vCPUs (AMD EPYC 9R05).", "pydefect, finite-size charge corrections, 25 runs: 2 to 3 s each on 4 vCPUs, summing to 56 s.", "Its runs, timed or not, include those on the perfect crystal, and any on an element, but not those behind its hull of competing phases."]}}